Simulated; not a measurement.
{"material": "amorphous SiO₂/largely crystalline HfO₂ with an oxide layer of 75% Zr and 25% Ta", "family": "dipole layers between amorphous silica and largely crystalline hafnia", "design": {"dopant": "Zr", "codopant": "Ta", "share": 25}, "added_cations_1e14_per_cm2": {"Ta": 1.81, "Zr": 5.44}, "method": "Learned potentials made this structure. NEP89 quenched the two films, and PET-MAD relaxed them, and then, with every mass set to 25 u, melted the middle of the stack at 5000 K, held it at 3200 K for 4.5 ps, cooled it to 1400 K in 9 ps and then to 100 K, and relaxed it. r²SCAN at 500 eV (PAW, Γ point, dipole correction) then relaxed it for up to 12 steps, towards 0.12 eV/Å. Atoms tagged 0 stayed where the potentials put them, and those tagged 2 moved as one body. The undoped stacks' and crystalline oxides' values were calculated beforehand in the DFT code, with the same PAW files. A threshold shift is the vacuum step of a blank, which is the same stack with a layer of HfO₂, less this stack's.", "check_against_measurements": "This method missed its check: for six elements, differences between mean shifts were 0.32 V off, where 0.25 was allowed and predicting no change gives 0.44. That supports a large change's direction, and not its size. The other quantities are unchecked. No measured shift was compared for Zr.", "limits": "There is no silicon channel, gate metal or fixed charge, and the layer was put at the interface by hand. The potentials have no explicit long-range electrostatics. PET-MAD's energies favour large dipoles more than r²SCAN's do, so it probably exaggerates differences between layers. The slab's free faces can set its gap. The melt's height is fixed by an assumed volume for each oxide, which the added thickness mostly repeats.", "note": "This is one small glass. Its step scatters from glass to glass by 0.6 to 1.2 V, depending on the layer, so only the mean of many is a prediction. A state's shares are as the DFT code divides it among the atoms, and another division would give other shares.", "zero_of_the_shifts": "The blank only adds HfO₂ to HfO₂, which should shift nothing, yet its vacuum step lies 0.26 ± 0.05 V from that of the stack with no layer, for an unknown cause. So the zero of these shifts is unsure by about that much, and those from the blank were mostly more negative than the measured ones. This layer's mean shift is negative from the blank and positive from the stack with no layer, so the calculation doesn't show which way it moves a threshold.", "threshold_shift_of_all_cells_V": {"mean": -0.126, "standard_error": 0.059, "cells": 127, "mean_from_the_stack_with_no_layer": 0.139}, "r2SCAN": {"vacuum_step_hafnia_less_silica_eV": -1.296, "slab_gap_eV": 3.632, "highest_filled_state_shares": {"Si": 0.0, "O": 0.95, "Hf": 0.05, "Zr": 0.0, "Ta": 0.0}, "lowest_empty_state_shares": {"Si": 0.01, "O": 0.36, "Hf": 0.09, "Zr": 0.06, "Ta": 0.48}, "threshold_shift_V": -0.679, "largest_force_left_eV_per_angstrom": 0.368, "dopants": {"Ta": {"effective_coordination_number": 5.06, "oxygen_bond_angstrom": 1.939, "share_of_its_oxygens_on_Si": 0.1, "share_of_its_oxygens_on_Hf": 0.7}, "Zr": {"effective_coordination_number": 5.62, "oxygen_bond_angstrom": 2.1, "share_of_its_oxygens_on_Si": 0.21, "share_of_its_oxygens_on_Hf": 0.69}}, "Si_O_Si_bridges": 45, "oxygens_on_one_Si": 7, "O_O_bonds": 0}, "structure_from_the_learned_potentials": {"cell_angstrom": [10.5, 10.5, 29.0], "elements": "Si Si O O O Si O Si Si O O Si O O Si O O O O O O Si O O Si Si Si Si O O O Si O O O O Si O Si O O O O O Si O O O Si O O Si O Si O O Si O O O Si O Si O O O O O Si O Si O O O O Hf O Hf O Hf O O Hf O Hf Hf O O Hf O O O Hf O Hf O Hf O O O Hf O Hf O Hf Hf O Hf O O O O O O O O O O O O Hf O O O O Hf Hf O O Hf O O O Hf Hf Hf O Hf O O Hf O O O O O O Zr O Zr O O O Zr O O Ta Zr O O Zr O O O O O Zr Ta O", "tags": "0110110001000111101101101011110110011101111111001001001110100000110001002121111122221222211212122111112211122121112121212212121212222122211122111111111111111111111111111", "positions_angstrom": [[5.265, 9.789, 6.098], [7.552, 5.74, 9.141], [1.32, 6.508, 13.242], [4.364, 3.748, 6.503], [8.511, 5.075, 10.244], [1.152, 5.179, 12.368], [2.082, 4.79, 7.153], [4.171, 7.804, 8.111], [0.012, 1.104, 6.825], [4.13, 10.183, 11.612], [4.382, 6.175, 7.831], [0.307, 8.926, 5.833], [2.952, 1.602, 7.308], [10.181, 1.67, 13.485], [9.738, 8.69, 11.16], [8.203, 3.292, 13.161], [6.866, 6.273, 12.88], [5.263, 8.869, 7.475], [9.934, 3.066, 11.094], [9.822, 10.036, 12.1], [6.665, 4.502, 8.624], [4.337, 8.63, 11.231], [1.794, 2.937, 9.045], [0.81, 10.486, 5.936], [0.38, 0.104, 13.261], [8.231, 9.89, 6.07], [1.688, 7.914, 12.549], [7.025, 7.293, 11.617], [2.525, 4.61, 11.849], [1.729, 0.597, 12.424], [0.596, 0.721, 8.323], [6.897, 6.83, 14.411], [0.281, 4.173, 13.278], [3.448, 6.298, 5.462], [4.139, 8.991, 5.172], [8.528, 7.842, 11.826], [2.978, 0.787, 11.435], [6.458, 2.8, 10.885], [2.056, 1.378, 8.641], [3.245, 7.855, 12.158], [9.372, 8.542, 9.588], [1.193, 8.973, 13.684], [6.729, 6.755, 10.104], [4.887, 4.174, 12.775], [9.97, 4.444, 10.202], [3.621, 2.242, 11.637], [1.498, 8.148, 5.042], [10.365, 4.466, 8.63], [9.734, 3.026, 12.731], [6.758, 9.815, 5.412], [2.825, 8.132, 7.253], [5.788, 3.459, 9.552], [8.307, 6.558, 7.923], [2.994, 7.885, 5.645], [4.09, 8.154, 9.692], [2.632, 0.561, 9.866], [3.862, 3.843, 11.567], [8.932, 0.849, 6.462], [0.773, 8.149, 11.245], [9.318, 9.075, 5.144], [3.603, 5.219, 6.723], [0.397, 2.699, 6.714], [4.455, 2.186, 7.109], [5.073, 0.924, 6.272], [4.472, 4.252, 10.124], [0.381, 5.504, 10.993], [5.297, 2.321, 8.508], [10.45, 8.149, 7.252], [1.056, 3.74, 7.823], [5.838, 8.38, 11.749], [9.045, 8.014, 8.081], [8.076, 9.159, 7.503], [2.167, 5.656, 23.898], [1.169, 2.008, 19.308], [9.163, 5.656, 23.895], [9.666, 1.613, 15.967], [4.54, 8.506, 18.32], [3.952, 5.179, 19.543], [0.379, 6.67, 16.091], [7.653, 0.67, 19.817], [9.156, 2.846, 23.954], [2.162, 0.405, 23.904], [0.414, 1.697, 23.532], [0.418, 0.444, 21.948], [7.782, 4.19, 16.095], [9.169, 9.535, 22.435], [9.168, 0.407, 23.906], [0.413, 3.17, 22.146], [3.915, 6.946, 23.53], [7.748, 5.258, 17.825], [2.571, 6.792, 19.395], [5.664, 8.096, 23.957], [7.293, 5.438, 19.824], [5.66, 0.405, 23.891], [2.572, 8.674, 18.667], [7.423, 0.438, 21.948], [2.166, 4.283, 22.427], [9.251, 4.578, 20.21], [9.218, 1.838, 20.208], [3.811, 3.016, 19.245], [4.24, 4.474, 15.838], [5.756, 9.89, 20.344], [9.16, 4.281, 22.428], [7.401, 5.692, 21.948], [0.685, 5.873, 19.833], [4.453, 1.246, 20.033], [8.125, 7.254, 19.375], [5.658, 4.286, 22.431], [2.167, 2.848, 23.955], [2.775, 0.15, 15.152], [2.165, 8.098, 23.956], [5.675, 4.344, 20.344], [2.127, 4.549, 20.334], [3.55, 0.504, 18.445], [7.419, 8.416, 22.145], [9.132, 9.715, 20.314], [5.66, 5.654, 23.909], [6.675, 7.765, 17.142], [3.903, 0.436, 21.943], [7.248, 10.054, 18.162], [5.666, 9.527, 22.427], [5.657, 2.846, 23.955], [0.15, 7.481, 18.788], [3.916, 8.412, 22.138], [9.615, 3.719, 15.461], [3.91, 1.696, 23.524], [9.891, 2.998, 18.748], [3.912, 3.16, 22.13], [6.189, 1.927, 19.663], [7.414, 6.945, 23.532], [0.418, 8.416, 22.135], [0.419, 5.693, 21.943], [7.407, 3.166, 22.136], [0.249, 0.183, 19.605], [0.418, 6.95, 23.526], [2.166, 9.534, 22.429], [3.919, 5.689, 21.946], [6.44, 8.371, 19.143], [4.14, 2.378, 16.277], [9.788, 0.867, 17.886], [7.41, 1.699, 23.526], [9.17, 8.096, 23.958], [1.173, 9.697, 17.672], [8.381, 2.786, 17.446], [0.09, 4.916, 18.072], [4.614, 5.85, 17.394], [9.312, 8.656, 16.52], [6.293, 2.822, 12.914], [2.865, 8.002, 16.452], [2.588, 2.273, 17.821], [1.962, 9.654, 20.276], [5.273, 9.614, 15.939], [7.857, 0.902, 15.479], [9.19, 6.89, 17.509], [6.093, 3.765, 15.139], [8.001, 6.064, 15.337], [4.432, 0.72, 15.329], [0.871, 8.754, 15.876], [5.586, 6.661, 19.762], [0.041, 10.469, 14.974], [7.498, 9.578, 16.115], [7.211, 8.401, 14.489], [5.33, 6.558, 15.018], [2.703, 4.333, 17.337], [2.62, 4.7, 14.826], [5.285, 1.254, 13.768], [0.988, 4.677, 16.01], [4.757, 7.632, 16.586], [0.875, 2.627, 16.726]]}, "structure_after_r2SCAN": {"cell_angstrom": [10.5, 10.5, 29.0], "elements": "Si Si O O O Si O Si Si O O Si O O Si O O O O O O Si O O Si Si Si Si O O O Si O O O O Si O Si O O O O O Si O O O Si O O Si O Si O O Si O O O Si O Si O O O O O Si O Si O O O O Hf O Hf O Hf O O Hf O Hf Hf O O Hf O O O Hf O Hf O Hf O O O Hf O Hf O Hf Hf O Hf O O O O O O O O O O O O Hf O O O O Hf Hf O O Hf O O O Hf Hf Hf O Hf O O Hf O O O O O O Zr O Zr O O O Zr O O Ta Zr O O Zr O O O O O Zr Ta O", "tags": "0110110001000111101101101011110110011101111111001001001110100000110001002121111122221222211212122111112211122121112121212212121212222122211122111111111111111111111111111", "positions_angstrom": [[5.265, 9.789, 6.098], [7.565, 5.731, 9.114], [1.346, 6.433, 13.129], [4.364, 3.748, 6.503], [8.527, 5.096, 10.242], [1.294, 5.079, 12.283], [2.082, 4.79, 7.153], [4.171, 7.804, 8.111], [0.012, 1.104, 6.825], [4.254, 10.17, 11.54], [4.382, 6.175, 7.831], [0.307, 8.926, 5.833], [2.952, 1.602, 7.308], [10.261, 1.537, 13.374], [9.804, 8.632, 11.099], [8.335, 3.202, 13.136], [6.944, 6.096, 12.624], [5.263, 8.869, 7.475], [9.921, 2.992, 11.013], [9.922, 9.957, 12.046], [6.665, 4.502, 8.624], [4.418, 8.605, 11.211], [1.796, 2.935, 9.046], [0.81, 10.486, 5.936], [0.524, 0.017, 13.172], [8.231, 9.89, 6.07], [1.741, 7.808, 12.405], [7.086, 7.26, 11.503], [2.738, 4.71, 11.776], [1.86, 0.535, 12.376], [0.596, 0.721, 8.323], [7.146, 6.593, 14.158], [0.512, 3.97, 13.143], [3.448, 6.298, 5.462], [4.139, 8.991, 5.172], [8.599, 7.77, 11.741], [3.087, 0.755, 11.383], [6.538, 2.69, 10.904], [2.056, 1.378, 8.641], [3.314, 7.827, 12.118], [9.388, 8.585, 9.551], [1.25, 8.876, 13.52], [6.741, 6.808, 9.987], [4.963, 3.94, 12.991], [9.962, 4.404, 10.185], [3.677, 2.217, 11.643], [1.498, 8.148, 5.042], [10.365, 4.466, 8.63], [9.844, 2.914, 12.654], [6.758, 9.815, 5.412], [2.825, 8.132, 7.253], [5.878, 3.401, 9.582], [8.307, 6.558, 7.923], [2.994, 7.885, 5.645], [4.116, 8.144, 9.684], [2.688, 0.555, 9.832], [4.014, 3.796, 11.662], [8.932, 0.849, 6.462], [0.833, 8.059, 11.103], [9.318, 9.075, 5.144], [3.603, 5.219, 6.723], [0.397, 2.699, 6.714], [4.455, 2.186, 7.109], [5.073, 0.924, 6.272], [4.666, 4.254, 10.259], [0.456, 5.388, 10.953], [5.297, 2.321, 8.508], [10.45, 8.149, 7.252], [1.056, 3.74, 7.823], [5.908, 8.336, 11.744], [9.045, 8.014, 8.081], [8.076, 9.159, 7.503], [2.81, 5.461, 23.615], [1.755, 1.83, 19.056], [9.805, 5.461, 23.612], [9.972, 1.488, 15.865], [4.935, 8.266, 18.189], [4.604, 4.965, 19.345], [0.799, 6.548, 15.908], [8.339, 0.508, 19.467], [9.798, 2.651, 23.671], [2.804, 0.21, 23.621], [1.056, 1.502, 23.249], [1.06, 0.249, 21.666], [8.112, 4.041, 15.952], [9.812, 9.34, 22.152], [9.81, 0.212, 23.623], [1.056, 2.975, 21.863], [4.557, 6.751, 23.247], [8.361, 5.213, 17.576], [3.17, 6.525, 19.331], [6.307, 7.9, 23.674], [7.913, 5.297, 19.58], [6.303, 0.21, 23.608], [2.909, 8.279, 18.441], [8.065, 0.243, 21.665], [2.808, 4.088, 22.144], [9.852, 4.423, 19.976], [9.823, 1.716, 20.066], [4.424, 2.825, 18.945], [4.51, 4.358, 15.428], [6.317, 9.686, 20.062], [9.803, 4.086, 22.146], [8.043, 5.497, 21.665], [1.31, 5.625, 19.607], [5.018, 0.924, 19.555], [8.696, 7.154, 19.161], [6.3, 4.09, 22.148], [2.81, 2.653, 23.672], [3.087, -0.333, 15.051], [2.807, 7.903, 23.673], [6.35, 4.121, 20.047], [2.721, 4.271, 20.049], [4.352, 0.555, 17.612], [8.062, 8.221, 21.862], [9.749, 9.546, 20.039], [6.303, 5.458, 23.626], [7.083, 7.533, 16.915], [4.545, 0.241, 21.66], [7.734, 9.83, 17.88], [6.308, 9.332, 22.144], [6.3, 2.651, 23.672], [0.882, 7.345, 18.606], [4.558, 8.217, 21.854], [9.902, 3.533, 15.301], [4.552, 1.501, 23.241], [10.414, 2.848, 18.555], [4.554, 2.965, 21.847], [6.732, 1.651, 19.45], [8.057, 6.75, 23.249], [1.06, 8.221, 21.852], [1.062, 5.498, 21.66], [8.05, 2.971, 21.853], [0.882, 0.044, 19.393], [1.06, 6.754, 23.243], [2.809, 9.339, 22.146], [4.562, 5.494, 21.663], [6.931, 8.184, 18.886], [4.124, 2.321, 15.73], [10.125, 0.711, 17.825], [8.053, 1.504, 23.243], [9.812, 7.901, 23.675], [1.636, 9.601, 17.506], [8.781, 2.678, 17.386], [0.581, 4.807, 17.864], [5.086, 5.589, 17.205], [9.75, 8.512, 16.29], [6.456, 2.587, 12.978], [3.239, 7.739, 16.34], [3.058, 2.311, 17.543], [2.729, 9.596, 19.942], [5.65, 9.328, 15.784], [8.213, 0.715, 15.356], [9.776, 6.804, 17.358], [6.402, 3.5, 15.086], [8.264, 5.775, 14.968], [4.644, 0.437, 15.42], [1.363, 8.71, 15.684], [6.181, 6.45, 19.542], [0.456, 10.464, 14.896], [7.869, 9.344, 15.849], [7.504, 8.153, 14.258], [5.602, 6.336, 14.818], [3.066, 4.27, 17.002], [2.81, 4.685, 14.539], [5.577, 0.975, 13.867], [1.29, 4.555, 15.78], [5.173, 7.405, 16.446], [1.175, 2.515, 16.635]]}, "run_times": ["melt and quench of 2 cells with the learned potential PET-MAD, 64 runs (169 atoms): 3,575 to 5,745 s each on 4 vCPUs (AMD EPYC).", "r²SCAN relaxation, 128 runs (169 atoms): 101 to 1,097 s each on 16 vCPUs (AMD EPYC, Intel Xeon).", "HSE06 single point, 4 runs (169 atoms): 649 to 826 s each on 16 vCPUs (AMD EPYC, Intel Xeon)."]}